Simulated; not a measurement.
{"formula": "YBiSn2O7", "space_group": "Imma", "property": "refractive index and optical absorption", "method": {"name": "r²SCAN by independent particles, moved to HSE06's gap, without excitons, local fields, phonons or spin–orbit coupling", "program": "dft", "known_error": "In our tests on 54 crystals with direct gaps over 1.2 eV, it missed the refractive index measured below the gap by 3% on average, while Abbe numbers were about a quarter too high, and absorption near the edge was often only half the measured."}, "notes": ["If p, d or f levels of Bi form a band edge, spin–orbit coupling mixes them, which can brighten a weak or forbidden transition, though not one that parity forbids, and can shrink the spread between polarisations.", "The onsets share the error of HSE06's gap. In our tests on 56 compounds of Tl, Pb or Bi, HSE06 without spin–orbit coupling missed the measured gap by 0.5 eV on average, and was usually too wide.", "Coordinates of k are in the reciprocal axes of the conventional cell.", "The remaining notes are on the crystal's structure and ground state.", "With spin–orbit coupling a gap in r²SCAN is usually too narrow, so it needn't be nearer the real one than the gap without."], "caution": "Some of these results are doubtful; see the notes after them.", "structure": {"cell": {"a": 7.397, "b": 7.455, "c": 10.526}, "sites": [["Y", "4a", 0, 0, 0], ["Bi", "4c", 0.25, 0.25, 0.25], ["Sn", "4b", 0, 0, 0.5], ["Sn", "4d", 0.25, 0.25, 0.75], ["O", "4e", 0, 0.25, 0.1158], ["O", "4e", 0, 0.25, 0.4172], ["O", "4e", 0, 0.25, 0.8344], ["O", "16j", 0.2123, 0.0432, 0.6226]], "relaxed_in": "r²SCAN", "starting_structure": "a calculated one from the Materials Project"}, "values": {"refractive_index_at_long_wavelengths": 2.11, "electronic_permittivity": 4.46, "refractive_index_at_589_nm": 2.17, "refractive_index_at_589_nm_by_polarisation": {"along a": 2.15, "along b": 2.18, "along c": 2.17}, "birefringence_at_long_wavelengths": 0.019, "birefringence_at_589_nm": 0.024, "abbe_number": 28, "onset_of_direct_absorption_at_1_per_μm_eV": 4.63, "onset_above_band_gap_eV": 0.44, "onset_of_direct_absorption_at_10_per_μm_eV": 4.86, "direct_absorption_at_589_nm_per_μm": 0, "efficiency_of_an_ideal_solar_cell_0.5_μm_thick_by_direct_absorption_percent": 0.0}, "ground_state": {"method": "r²SCAN", "program": "dft", "energy_above_hull_meV_per_atom": 9, "magnetic_order": "none"}, "notes_on_the_results": {"notes": ["Every transition is moved up by 0.69 eV, which makes the least direct gap 4.18 eV, as in HSE06. That is also its band gap.", "The transition across r²SCAN's least direct gap, at the zone-boundary point k = (0, 0, 1), is forbidden or nearly so: its Kane energy 2|p|²/m is under 0.01 eV. The first transition at that point whose mean Kane energy is 1 eV or more lies 0.32 eV higher.", "Direct absorption that is under 1 per μm, but can still matter in a thick piece, begins at the least direct gap of 4.18 eV.", "Some polarisation reaches 1 per μm at 4.52 eV, and at 4.79 eV all of them do, a spread of 0.27 eV. By axis, it is first reached at 4.79 eV along a, 4.75 eV along b and 4.52 eV along c.", "Up to 11 eV, the mean ε₂, smoothed, has peaks of 5.9 at 6.1 eV and 6.1 at 7.0 eV.", "Spin–orbit coupling, which is left out, narrows the least direct gap by 0.51 eV, and may move the onsets by as much.", "The remaining notes are on the crystal's structure and ground state.", "Without spin–orbit coupling, a wide gap in r²SCAN of an oxide of Bi is typically within about 10% of the measured edge of absorption."]}, "run_times": {"this_property": ["HSE06 single point with band energies (22 atoms, 16 k-points, bands at 4 k-points): 18 s on 16 vCPUs (AMD EPYC).", "r²SCAN single point with independent-particle optics, 2 runs (22 atoms, 72 k-points): 24 s (1 k-point for the optics, 45 empty bands) and 6.0 min (74 empty bands) on 4 vCPUs (AMD EPYC).", "Together these used 31 vCPU-minutes."]}}